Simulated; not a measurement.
{"material": "amorphous SiO₂/largely crystalline HfO₂ with an oxide layer of 75% Mo and 25% Te", "family": "dipole layers between amorphous silica and largely crystalline hafnia", "design": {"dopant": "Te", "codopant": "Mo", "share": 75}, "added_cations_1e14_per_cm2": {"Mo": 5.44, "Te": 1.81}, "method": "Learned potentials made this structure. NEP89 quenched the two films, and PET-MAD relaxed them, and then, with every mass set to 25 u, melted the middle of the stack at 5000 K, held it at 3200 K for 4.5 ps, cooled it to 1400 K in 9 ps and then to 100 K, and relaxed it. r²SCAN at 500 eV (PAW, Γ point, dipole correction) then relaxed it for up to 12 steps, towards 0.12 eV/Å. Atoms tagged 0 stayed where the potentials put them, and those tagged 2 moved as one body. The undoped stacks' and crystalline oxides' values were calculated beforehand in the DFT code, with the same PAW files. A threshold shift is the vacuum step of a blank, which is the same stack with a layer of HfO₂, less this stack's.", "check_against_measurements": "This method missed its check: for six elements, differences between mean shifts were 0.32 V off, where 0.25 was allowed and predicting no change gives 0.44. That supports a large change's direction, and not its size. The other quantities are unchecked. No measured shift was compared for Mo. No measured shift was compared for Te.", "limits": "There is no silicon channel, gate metal or fixed charge, and the layer was put at the interface by hand. The potentials have no explicit long-range electrostatics. PET-MAD's energies favour large dipoles more than r²SCAN's do, so it probably exaggerates differences between layers. The slab's free faces can set its gap. The melt's height is fixed by an assumed volume for each oxide, which the added thickness mostly repeats.", "note": "This is one small glass. Its step scatters from glass to glass by 0.6 to 1.2 V, depending on the layer, so only the mean of many is a prediction. A state's shares are as the DFT code divides it among the atoms, and another division would give other shares.", "zero_of_the_shifts": "The blank only adds HfO₂ to HfO₂, which should shift nothing, yet its vacuum step lies 0.26 ± 0.05 V from that of the stack with no layer, for an unknown cause. So the zero of these shifts is unsure by about that much, and those from the blank were mostly more negative than the measured ones.", "threshold_shift_of_all_cells_V": {"mean": -0.479, "standard_error": 0.072, "cells": 123, "mean_from_the_stack_with_no_layer": -0.195}, "r2SCAN": {"vacuum_step_hafnia_less_silica_eV": -1.71, "slab_gap_eV": 2.554, "highest_filled_state_shares": {"O": 0.78, "Si": 0.0, "Hf": 0.02, "Te": 0.16, "Mo": 0.03}, "lowest_empty_state_shares": {"O": 0.38, "Si": 0.0, "Hf": 0.06, "Te": 0.0, "Mo": 0.56}, "threshold_shift_V": 0.05, "largest_force_left_eV_per_angstrom": 0.101, "dopants": {"Mo": {"effective_coordination_number": 3.92, "oxygen_bond_angstrom": 1.774, "share_of_its_oxygens_on_Si": 0.0, "share_of_its_oxygens_on_Hf": 0.62}, "Te": {"effective_coordination_number": 3.21, "oxygen_bond_angstrom": 1.935, "share_of_its_oxygens_on_Si": 0.0, "share_of_its_oxygens_on_Hf": 0.86}}, "Si_O_Si_bridges": 48, "oxygens_on_one_Si": 0, "O_O_bonds": 0}, "structure_from_the_learned_potentials": {"cell_angstrom": [10.5, 10.5, 31.0], "elements": "O O O O O O Si O O O O Si O Si O O O O O O Si Si O O O Si O O Si Si O O Si O O O Si Si O O O Si O Si O Si O O O O O Si Si Si O O Si Si O Si O Si O Si O O O Si O O O Si O Hf Hf O O Hf O Hf Hf O O Hf O O Hf O O O O O Hf Hf Hf O O O O O O Hf O Hf O O O Hf O Hf O Hf Hf Hf O O Hf O O O O O O Hf O O O O O O O O Hf O O O Hf Hf O O Hf Hf O O Te O O O O Mo O O O O Mo O O Mo Mo Mo O Te O O O O O O O Mo O O O O", "tags": "011100101001001010101011100101000010110010110100011001110010010011011101122211221122222221111111222122221222111221111121211112221121122121222111111111111111111111111111111111", "positions_angstrom": [[5.513, 0.102, 5.707], [9.761, 0.653, 10.047], [0.08, 6.391, 12.317], [6.285, 7.037, 10.424], [1.048, 9.253, 6.471], [4.401, 6.578, 8.596], [4.319, 3.554, 9.81], [0.268, 1.223, 5.666], [5.807, 1.026, 12.609], [9.171, 1.807, 7.652], [7.974, 6.078, 5.538], [4.572, 2.051, 12.41], [6.774, 4.021, 6.516], [9.333, 6.546, 8.28], [8.238, 0.201, 12.152], [2.059, 8.61, 8.785], [9.767, 8.773, 11.277], [5.366, 3.629, 8.598], [9.386, 6.608, 9.902], [2.837, 3.448, 9.158], [5.151, 7.673, 9.497], [8.251, 4.642, 6.317], [4.426, 4.861, 10.773], [8.062, 6.919, 12.249], [0.582, 9.74, 16.887], [6.03, 10.327, 8.722], [4.247, 4.987, 6.554], [6.437, 0.088, 10.247], [10.263, 1.562, 8.805], [2.562, 8.772, 10.294], [8.074, 7.434, 7.725], [4.642, 2.486, 6.299], [9.298, 1.867, 6.032], [9.106, 3.44, 5.595], [0.429, 0.438, 12.394], [2.879, 0.58, 6.206], [6.678, 10.389, 11.851], [1.583, 6.141, 11.747], [4.71, 0.629, 8.181], [7.489, 8.835, 5.611], [6.421, 3.583, 15.96], [4.408, 0.924, 6.591], [1.919, 7.612, 11.188], [1.858, 0.941, 11.813], [7.22, 0.104, 7.668], [4.346, 5.098, 12.38], [5.75, 8.758, 8.484], [9.016, 5.047, 7.706], [2.831, 7.26, 6.65], [1.671, 2.444, 11.271], [2.29, 10.289, 10.771], [1.318, 0.357, 6.587], [1.547, 7.996, 7.377], [1.5, 3.514, 10.066], [2.815, 5.634, 12.713], [1.387, 5.02, 10.597], [7.268, 7.373, 6.292], [4.265, 6.544, 6.974], [6.287, 8.871, 12.319], [5.257, 3.793, 6.985], [1.049, 0.831, 8.124], [6.501, 7.273, 12.02], [5.643, 7.14, 6.331], [7.098, 10.354, 6.056], [4.527, 2.277, 10.794], [4.143, 8.512, 10.439], [0.276, 7.023, 7.66], [9.673, 10.377, 11.489], [5.463, 6.232, 12.768], [0.187, 3.056, 9.275], [8.124, 0.929, 5.394], [9.441, 7.182, 11.438], [5.573, 10.015, 21.902], [0.421, 1.916, 25.175], [0.422, 7.171, 25.173], [5.674, 3.07, 25.597], [9.285, 9.993, 21.921], [5.463, 8.767, 20.13], [9.175, 8.321, 25.598], [9.172, 9.756, 24.069], [0.405, 1.513, 21.435], [5.768, 2.876, 18.667], [2.166, 8.319, 25.599], [7.421, 7.173, 25.178], [7.421, 0.667, 23.589], [3.92, 0.667, 23.587], [2.171, 4.506, 24.077], [5.672, 8.321, 25.606], [9.172, 5.879, 25.547], [2.471, 9.536, 14.611], [5.406, 2.05, 21.189], [5.438, 4.751, 21.96], [3.879, 6.974, 17.781], [3.68, 0.613, 21.516], [7.545, 0.429, 21.397], [7.929, 7.133, 19.509], [7.425, 3.393, 23.782], [3.921, 5.918, 23.592], [0.424, 5.91, 23.594], [6.493, 0.656, 17.112], [0.423, 3.384, 23.784], [3.921, 7.169, 25.178], [5.668, 0.629, 25.543], [2.17, 9.754, 24.068], [3.776, 10.131, 19.744], [0.421, 8.634, 23.775], [2.174, 5.877, 25.548], [5.673, 4.51, 24.072], [1.805, 1.8, 15.137], [3.769, 6.002, 21.453], [3.526, 0.516, 16.884], [5.671, 9.758, 24.074], [9.175, 4.508, 24.076], [7.738, 6.307, 21.424], [8.69, 1.985, 20.98], [9.557, 7.232, 21.665], [2.007, 10.153, 18.413], [9.691, 1.455, 15.683], [2.169, 3.066, 25.605], [7.357, 6.363, 15.887], [3.922, 3.392, 23.787], [0.334, 3.361, 20.627], [2.273, 4.732, 22.002], [0.465, 5.477, 21.451], [1.401, 1.499, 17.875], [9.17, 0.626, 25.542], [3.922, 8.641, 23.789], [0.421, 0.66, 23.59], [9.084, 4.718, 21.968], [4.034, 7.213, 19.838], [7.42, 5.92, 23.594], [3.963, 6.119, 15.9], [5.225, 2.219, 16.753], [9.172, 3.069, 25.602], [5.67, 5.879, 25.546], [2.357, 5.601, 17.883], [7.422, 1.923, 25.171], [0.468, 8.682, 21.236], [7.42, 8.641, 23.787], [2.17, 0.624, 25.54], [3.92, 1.919, 25.173], [9.045, 3.65, 19.727], [2.184, 9.744, 22.029], [3.618, 3.391, 16.756], [9.466, 7.043, 18.406], [7.199, 4.492, 20.272], [2.307, 1.957, 21.57], [5.999, 7.331, 21.456], [4.677, 1.512, 14.836], [0.866, 8.744, 15.418], [7.075, 9.939, 19.797], [5.628, 5.657, 17.999], [2.753, 8.534, 17.557], [3.994, 4.439, 19.992], [10.453, 2.211, 16.992], [8.314, 4.696, 17.904], [0.955, 7.049, 15.717], [3.096, 0.698, 15.145], [6.895, 5.09, 16.9], [6.79, 9.375, 16.982], [10.101, 5.525, 19.565], [2.53, 4.848, 16.146], [4.572, 3.588, 13.032], [10.068, 8.975, 14.367], [6.399, 9.004, 15.388], [1.758, 7.098, 21.319], [3.167, 1.175, 12.827], [5.563, 8.43, 18.028], [9.209, 2.251, 18.331], [5.522, 3.617, 20.298], [8.433, 8.853, 17.323], [0.773, 0.062, 20.099], [0.142, 8.26, 19.28], [0.343, 3.873, 16.622]]}, "structure_after_r2SCAN": {"cell_angstrom": [10.5, 10.5, 31.0], "elements": "O O O O O O Si O O O O Si O Si O O O O O O Si Si O O O Si O O Si Si O O Si O O O Si Si O O O Si O Si O Si O O O O O Si Si Si O O Si Si O Si O Si O Si O O O Si O O O Si O Hf Hf O O Hf O Hf Hf O O Hf O O Hf O O O O O Hf Hf Hf O O O O O O Hf O Hf O O O Hf O Hf O Hf Hf Hf O O Hf O O O O O O Hf O O O O O O O O Hf O O O Hf Hf O O Hf Hf O O Te O O O O Mo O O O O Mo O O Mo Mo Mo O Te O O O O O O O Mo O O O O", "tags": "011100101001001010101011100101000010110010110100011001110010010011011101122211221122222221111111222122221222111221111121211112221121122121222111111111111111111111111111111111", "positions_angstrom": [[5.513, 0.102, 5.707], [9.748, 0.656, 10.043], [0.07, 6.405, 12.312], [6.278, 7.05, 10.427], [1.048, 9.253, 6.471], [4.401, 6.578, 8.596], [4.318, 3.547, 9.811], [0.268, 1.223, 5.666], [5.749, 1.019, 12.658], [9.171, 1.807, 7.652], [7.974, 6.078, 5.538], [4.528, 2.059, 12.423], [6.774, 4.021, 6.516], [9.333, 6.546, 8.28], [8.206, 0.235, 12.147], [2.059, 8.61, 8.785], [9.735, 8.79, 11.286], [5.366, 3.629, 8.598], [9.379, 6.618, 9.902], [2.837, 3.448, 9.158], [5.144, 7.679, 9.494], [8.251, 4.642, 6.317], [4.426, 4.86, 10.766], [8.048, 6.925, 12.249], [0.123, 9.892, 16.955], [6.03, 10.327, 8.722], [4.247, 4.987, 6.554], [6.403, 0.096, 10.26], [10.263, 1.562, 8.805], [2.557, 8.78, 10.294], [8.074, 7.434, 7.725], [4.642, 2.486, 6.299], [9.298, 1.867, 6.032], [9.106, 3.44, 5.595], [0.401, 0.457, 12.391], [2.879, 0.58, 6.206], [6.642, 10.408, 11.867], [1.57, 6.148, 11.734], [4.71, 0.629, 8.181], [7.489, 8.835, 5.611], [5.97, 3.988, 16.143], [4.408, 0.924, 6.591], [1.905, 7.619, 11.181], [1.838, 0.95, 11.82], [7.22, 0.104, 7.668], [4.334, 5.103, 12.367], [5.75, 8.758, 8.484], [9.016, 5.047, 7.706], [2.831, 7.26, 6.65], [1.663, 2.447, 11.262], [2.284, 10.29, 10.791], [1.318, 0.357, 6.587], [1.547, 7.996, 7.377], [1.495, 3.517, 10.059], [2.805, 5.642, 12.696], [1.375, 5.023, 10.59], [7.268, 7.373, 6.292], [4.265, 6.544, 6.974], [6.276, 8.883, 12.338], [5.257, 3.793, 6.985], [1.049, 0.831, 8.124], [6.489, 7.288, 12.02], [5.643, 7.14, 6.331], [7.098, 10.354, 6.056], [4.51, 2.273, 10.804], [4.136, 8.512, 10.44], [0.276, 7.023, 7.66], [9.642, 10.395, 11.491], [5.447, 6.243, 12.761], [0.186, 3.058, 9.267], [8.124, 0.929, 5.394], [9.427, 7.195, 11.436], [5.004, 10.369, 22.099], [-0.129, 2.288, 25.366], [-0.128, 7.543, 25.364], [5.124, 3.441, 25.788], [8.746, 10.39, 22.109], [4.872, 9.124, 20.328], [8.625, 8.692, 25.789], [8.622, 10.128, 24.26], [-0.137, 1.836, 21.621], [5.284, 3.244, 18.829], [1.616, 8.69, 25.79], [6.871, 7.544, 25.369], [6.871, 1.038, 23.78], [3.371, 1.038, 23.778], [1.622, 4.877, 24.268], [5.122, 8.692, 25.797], [8.622, 6.25, 25.738], [2.242, 9.698, 14.749], [4.893, 2.386, 21.35], [4.932, 5.113, 22.141], [3.414, 7.242, 17.974], [3.132, 0.985, 21.693], [6.977, 0.793, 21.572], [7.512, 7.444, 19.682], [6.875, 3.765, 23.973], [3.372, 6.29, 23.782], [-0.125, 6.281, 23.785], [6.076, 1.034, 17.429], [-0.127, 3.755, 23.975], [3.371, 7.541, 25.369], [5.119, 1.0, 25.734], [1.62, 10.126, 24.259], [3.191, 10.453, 19.947], [-0.128, 9.005, 23.966], [1.624, 6.248, 25.739], [5.123, 4.881, 24.263], [1.555, 1.966, 15.097], [3.247, 6.31, 21.64], [3.129, 0.769, 16.992], [5.121, 10.129, 24.265], [8.625, 4.879, 24.266], [7.2, 6.659, 21.604], [8.097, 2.33, 21.071], [9.023, 7.604, 21.849], [1.413, 10.355, 18.555], [9.303, 1.73, 15.794], [1.62, 3.437, 25.796], [6.857, 6.804, 16.162], [3.372, 3.764, 23.978], [-0.219, 3.688, 20.825], [1.732, 5.084, 22.192], [-0.069, 5.833, 21.641], [0.949, 1.702, 17.931], [8.62, 0.998, 25.733], [3.372, 9.012, 23.98], [-0.129, 1.031, 23.781], [8.547, 5.087, 22.154], [3.482, 7.525, 20.034], [6.87, 6.291, 23.785], [3.684, 6.366, 16.118], [4.825, 2.552, 16.865], [8.622, 3.44, 25.793], [5.12, 6.25, 25.737], [1.909, 5.859, 17.95], [6.872, 2.294, 25.362], [-0.063, 9.037, 21.439], [6.871, 9.012, 23.978], [1.62, 0.996, 25.731], [3.371, 2.29, 25.364], [8.54, 3.987, 19.867], [1.619, 10.124, 22.224], [3.187, 3.655, 16.884], [9.023, 7.394, 18.573], [6.692, 4.839, 20.452], [1.747, 2.305, 21.797], [5.477, 7.691, 21.62], [4.454, 1.736, 14.991], [0.622, 8.939, 15.502], [6.516, 10.259, 20.002], [5.186, 6.004, 18.317], [2.311, 8.809, 17.699], [3.468, 4.742, 20.193], [10.054, 2.523, 17.08], [7.846, 5.06, 18.06], [0.733, 7.236, 15.757], [2.856, 0.891, 15.234], [6.394, 5.489, 17.119], [6.323, 9.75, 17.28], [9.655, 5.873, 19.727], [2.184, 5.147, 16.218], [4.553, 3.599, 13.028], [9.907, 9.126, 14.353], [5.942, 9.44, 15.671], [1.215, 7.458, 21.519], [3.119, 1.203, 12.864], [5.057, 8.768, 18.255], [8.821, 2.653, 18.427], [5.024, 3.96, 20.452], [7.964, 9.213, 17.601], [0.236, 0.417, 20.262], [-0.279, 8.613, 19.444], [0.032, 4.136, 16.626]]}, "run_times": ["melt and quench of 2 cells with the learned potential PET-MAD, 64 runs (174 atoms): 2,649 to 7,517 s each on 4 vCPUs (AMD EPYC, Intel Xeon).", "r²SCAN relaxation, 128 runs (174 atoms): 119 to 996 s each on 16 vCPUs (AMD EPYC, Intel Xeon).", "HSE06 single point, 4 runs (174 atoms): 611 to 1,104 s each on 16 vCPUs (AMD EPYC, Intel Xeon)."]}